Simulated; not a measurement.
{"formula": "BaY2ZnO5", "space_group": "Pnma", "property": "phonon spectrum", "method": {"name": "harmonic phonons by finite displacements in r²SCAN", "program": "The DFT code for the forces and phonopy 4.13 for the interpolation, with our own scripts for the force constants and sums", "known_error": "In our tests of r²SCAN on insulators without moments, the highest optical frequency at Γ, without any longitudinal shift, was typically 1.3% from the measured one (91 crystals) and the entropy at 298 K 1.2% (62), with nine in ten within about 6 and 4%, but one soft polar mode was 30% too low."}, "notes": ["The force constants are from frozen waves at 8 distinct wavevectors, on a superlattice that is at least 11 Å across.", "The LO–TO splitting is from Born charges and ε∞ found by perturbation theory with r²SCAN.", "The optical frequencies at Γ are without the shift of the longitudinal modes.", "The sums over the modes are given whether or not the crystal survives to each temperature, and leave out anharmonicity and thermal expansion.", "An instability between the calculated wavevectors could be missed, as could a weak one to a uniform strain.", "The Debye temperature is that of a Debye spectrum with the same mean frequency, and can lie far from the usual one, which rests on the sound waves.", "The dispersion's lines are in the reciprocal axes of the conventional cell, and run from Γ up to the wave that doubles the primitive cell. A point with * is interpolated, which is least sure for the lowest branches, and can make a real mode imaginary. At ζ = 0 the longitudinal modes have their shift for that direction. Only the lowest and the highest modes are listed, and … stands for the rest.", "Wavevectors q are in the reciprocal axes of the conventional cell.", "The remaining notes are on the crystal's structure and ground state.", "The gap in r²SCAN is typically 20 to 30% too narrow, by our tests."], "structure": {"cell": {"a": 12.328, "b": 5.71, "c": 7.073}, "sites": [["Ba", "4c", 0.1004, 0.25, 0.0769], ["Y", "4c", 0.2079, 0.25, 0.6198], ["Y", "4c", 0.4255, 0.25, 0.8994], ["Zn", "4c", 0.3497, 0.25, 0.3087], ["O", "4c", 0.3993, 0.25, 0.5738], ["O", "8d", 0.0657, 0.5029, 0.6659], ["O", "8d", 0.2249, 0.4984, 0.358]], "relaxed_in": "r²SCAN", "starting_structure": "a measured one from the Crystallography Open Database"}, "values": {"has_imaginary_modes": false, "highest_frequency_cm-1": 612, "optical_frequencies_at_gamma_cm-1": [59, 65, 67, 75, 77, 91, 92, 96, 97, 98, 100, 100, 107, 107, 115, 117, 118, 123, 124, 135, 138, 146, 148, 165, 165, 167, 170, 172, 172, 172, 175, 176, 177, 186, 188, 192, 196, 202, 203, 207, 212, 215, 216, 219, 220, 224, 226, 230, 260, 268, 269, 270, 274, 274, 276, 279, 281, 284, 284, 286, 287, 288, 291, 302, 304, 305, 321, 327, 338, 342, 343, 346, 346, 351, 354, 354, 376, 377, 382, 383, 392, 397, 412, 425, 427, 428, 448, 454, 454, 460, 467, 470, 482, 497, 505, 516, 539, 544, 557, 570, 579, 588, 589, 598, 602], "highest_longitudinal_frequency_at_gamma_cm-1": 603, "frequencies_at_zone_boundary_cm-1": {"q = (1/2, 0, 0)": [33, 33, 47, 47, 74, 74, 80, 80, 86, 86, 98, 98, 98, 98, 105, 105, 113, 113, 113, 113, 114, 114, 133, 133, 148, 148, 156, 156, 167, 167, 172, 172, 174, 174, 184, 184, 193, 193, 195, 195, 199, 199, 210, 210, 226, 226, 228, 228, 230, 230, 240, 240, 260, 260, 265, 265, 269, 269, 276, 276, 292, 292, 293, 293, 299, 299, 310, 310, 313, 313, 327, 327, 337, 337, 356, 356, 372, 372, 377, 377, 381, 381, 382, 382, 423, 423, 425, 425, 449, 449, 459, 459, 466, 466, 492, 492, 506, 506, 542, 542, 559, 559, 573, 573, 595, 595, 598, 598], "q = (0, 0, 1/2)": [63, 63, 70, 70, 77, 77, 81, 81, 88, 88, 93, 93, 101, 101, 106, 106, 108, 108, 124, 124, 126, 126, 134, 134, 144, 144, 152, 152, 160, 160, 166, 166, 174, 174, 175, 175, 190, 190, 197, 197, 212, 212, 212, 212, 216, 216, 230, 230, 235, 235, 254, 254, 257, 257, 265, 265, 269, 269, 271, 271, 285, 285, 288, 288, 301, 301, 301, 301, 307, 307, 333, 333, 339, 339, 358, 358, 362, 362, 370, 370, 373, 373, 377, 377, 425, 425, 436, 436, 453, 453, 466, 466, 469, 469, 480, 480, 497, 497, 540, 540, 552, 552, 583, 583, 593, 593, 611, 611], "q = (0, 1/2, 0)": [66, 66, 71, 71, 77, 77, 85, 85, 88, 88, 92, 92, 109, 109, 111, 111, 127, 127, 139, 139, 147, 147, 153, 153, 155, 155, 164, 164, 168, 168, 170, 170, 185, 185, 189, 189, 199, 199, 205, 205, 212, 212, 222, 222, 222, 222, 232, 232, 253, 253, 260, 260, 266, 266, 270, 270, 277, 277, 290, 290, 296, 296, 298, 298, 314, 314, 324, 324, 332, 332, 346, 346, 353, 353, 381, 381, 383, 383, 395, 395, 407, 407, 413, 413, 416, 416, 420, 420, 428, 428, 444, 444, 481, 481, 488, 488, 506, 506, 523, 523, 550, 550, 571, 571, 573, 573, 585, 585], "q = (1/2, 0, 1/2)": [66, 66, 70, 70, 70, 70, 79, 79, 91, 91, 94, 94, 100, 100, 100, 100, 103, 103, 130, 130, 132, 132, 135, 135, 149, 149, 160, 160, 163, 163, 167, 167, 168, 168, 173, 173, 187, 187, 190, 190, 200, 200, 217, 217, 224, 224, 225, 225, 235, 235, 258, 258, 258, 258, 264, 264, 270, 270, 271, 271, 277, 277, 286, 286, 300, 300, 300, 300, 321, 321, 333, 333, 345, 345, 348, 348, 357, 357, 368, 368, 373, 373, 379, 379, 426, 426, 439, 439, 452, 452, 465, 465, 469, 469, 478, 478, 499, 499, 536, 536, 558, 558, 579, 579, 594, 594, 611, 611], "q = (1/2, 1/2, 0)": [70, 70, 70, 70, 81, 81, 81, 81, 92, 92, 92, 92, 111, 111, 111, 111, 128, 128, 128, 128, 148, 148, 148, 148, 161, 161, 161, 161, 175, 175, 175, 175, 186, 186, 186, 186, 199, 199, 199, 199, 219, 219, 219, 219, 224, 224, 224, 224, 257, 257, 257, 257, 269, 269, 269, 269, 279, 279, 279, 279, 305, 305, 305, 305, 316, 316, 316, 316, 341, 341, 341, 341, 371, 371, 371, 371, 386, 386, 386, 386, 404, 404, 404, 404, 417, 417, 417, 417, 440, 440, 440, 440, 484, 484, 484, 484, 513, 513, 513, 513, 566, 566, 566, 566, 576, 576, 576, 576], "q = (0, 1/2, 1/2)": [73, 73, 75, 75, 80, 80, 85, 85, 98, 98, 99, 99, 113, 113, 119, 119, 126, 126, 127, 127, 142, 142, 148, 148, 157, 157, 162, 162, 175, 175, 179, 179, 184, 184, 190, 190, 198, 198, 200, 200, 207, 207, 224, 224, 232, 232, 240, 240, 248, 248, 251, 251, 254, 254, 259, 259, 278, 278, 279, 279, 292, 292, 308, 308, 315, 315, 325, 325, 340, 340, 344, 344, 370, 370, 375, 375, 381, 381, 390, 390, 404, 404, 417, 417, 420, 420, 428, 428, 431, 431, 441, 441, 470, 470, 471, 471, 516, 516, 517, 517, 535, 535, 551, 551, 595, 595, 598, 598], "q = (1/2, 1/2, 1/2)": [74, 74, 74, 74, 83, 83, 83, 83, 99, 99, 99, 99, 111, 111, 111, 111, 134, 134, 134, 134, 143, 143, 143, 143, 159, 159, 159, 159, 177, 177, 177, 177, 190, 190, 190, 190, 197, 197, 197, 197, 217, 217, 217, 217, 237, 237, 237, 237, 249, 249, 249, 249, 252, 252, 252, 252, 278, 278, 278, 278, 305, 305, 305, 305, 325, 325, 325, 325, 342, 342, 342, 342, 368, 368, 368, 368, 387, 387, 387, 387, 410, 410, 410, 410, 425, 425, 425, 425, 434, 434, 434, 434, 471, 471, 471, 471, 517, 517, 517, 517, 544, 544, 544, 544, 596, 596, 596, 596]}, "dispersion_cm-1": {"(ζ, 0, 0)": {"ζ = 0": [0, 0, 0, 59, 65, 67, 76, 77, 91, 92, 97, 98, 100, 100, 101, 107, 107, "…", 579, 588, 589, 600, 602], "ζ = 1/4*": [17, 25, 42, 48, 61, 76, 76, 77, 93, 93, 93, 94, 101, 102, 104, 105, "…", 575, 591, 593, 599, 601], "ζ = 1/2": [33, 33, 47, 47, 74, 74, 80, 80, 86, 86, 98, 98, 98, 98, 105, 105, 113, 113, 113, 113, 114, 114, 133, 133, 148, 148, 156, 156, 167, 167, "…", 542, 542, 559, 559, 573, 573, 595, 595, 598, 598]}, "(0, ζ, 0)": {"ζ = 0": [0, 0, 0, 59, 65, 67, 75, 77, 91, 92, 96, 97, 98, 100, 107, 107, 111, "…", 579, 588, 589, 598, 602], "ζ = 1/4*": [37, 43, 67, 74, 75, 80, 82, 86, 86, 91, 93, 101, 102, 109, 115, "…", 576, 578, 579, 594, 594], "ζ = 1/2": [66, 66, 71, 71, 77, 77, 85, 85, 88, 88, 92, 92, 109, 109, 111, 111, 127, 127, 139, 139, 147, 147, 153, 153, 155, 155, 164, 164, 168, 168, "…", 523, 523, 550, 550, 571, 571, 573, 573, 585, 585]}, "(0, 0, ζ)": {"ζ = 0": [0, 0, 0, 59, 65, 67, 75, 77, 91, 92, 96, 97, 98, 100, 107, 107, 115, "…", 588, 588, 598, 602, 603], "ζ = 1/4*": [35, 43, 66, 67, 72, 72, 77, 80, 82, 85, 97, 97, 98, 99, 105, "…", 586, 587, 598, 604, 610], "ζ = 1/2": [63, 63, 70, 70, 77, 77, 81, 81, 88, 88, 93, 93, 101, 101, 106, 106, 108, 108, 123, 123, 126, 126, 134, 134, 144, 144, 152, 152, 160, 160, "…", 540, 540, 552, 552, 583, 583, 593, 593, 611, 611]}}, "density_of_states": {"bin_width_cm-1": 40, "percent_of_modes": [0, 5, 10, 10, 11, 9, 10, 8, 7, 7, 6, 5, 4, 4, 4, 1]}, "mean_frequency_cm-1": 282, "mean_frequency_by_element_cm-1": {"Ba": 98, "Y": 198, "Zn": 197, "O": 370}, "debye_temperature_of_the_mean_frequency_K": 542, "widest_gap_cm-1": 0, "zero_point_energy_meV_per_atom": 52.5, "vibrational_free_energy_meV_per_atom": {"50 K": 52, "100 K": 50, "200 K": 39, "298 K": 19, "600 K": -82, "1000 K": -273}, "vibrational_entropy_J_per_K_mol_atoms": {"50 K": 1.7, "100 K": 6.2, "200 K": 15.8, "298 K": 23.5, "600 K": 39.4, "1000 K": 51.7}, "isochoric_heat_capacity_J_per_K_mol_atoms": {"50 K": 3.8, "100 K": 9.9, "200 K": 17.6, "298 K": 20.9, "600 K": 23.8, "1000 K": 24.5}, "isochoric_specific_heat_at_298_K_J_per_g_K": 0.409, "mean_on_site_force_constant_N_per_m": {"Ba": 95, "Y": 240, "Zn": 178, "O": 145}, "rms_displacement_along_one_axis_at_298_K_Å": {"Ba": 0.087, "Y": 0.063, "Zn": 0.072, "O": 0.085}, "rms_displacement_along_one_axis_at_0_K_Å": {"Ba": 0.037, "Y": 0.034, "Zn": 0.04, "O": 0.058}, "rms_displacement_by_axis_at_298_K_Å": {"Ba": {"a": 0.084, "b": 0.082, "c": 0.093}, "Y": {"a": 0.061, "b": 0.064, "c": 0.064}, "Zn": {"a": 0.076, "b": 0.075, "c": 0.065}, "O": {"a": 0.083, "b": 0.086, "c": 0.086}}}, "ground_state": {"method": "r²SCAN", "program": "dft", "energy_above_hull_meV_per_atom": 1, "magnetic_order": "none"}, "notes_on_the_results": {"notes": ["The zone's boundary is listed only where a wave doubles the cell. The softest mode there has 39% of its kinetic energy on Y, 29% on Ba, 18% on O and 14% on Zn, and moves the atoms mostly along b. O moves furthest.", "The spectrum has no gap wider than 6 cm⁻¹."]}, "run_times": {"this_property": ["r²SCAN single point (36 atoms, 32 k-points): 54 s on 4 vCPUs (AMD EPYC).", "r²SCAN single point, 138 runs: from 12 s (36 atoms, 32 k-points) to 61 s (72 atoms, 16 k-points) on 16 vCPUs, summing to 79 min.", "r²SCAN DFPT permittivity and Born charges with their ground state (36 atoms, 24 k-points, further k-points of its own for the field's response): 46 s on 16 vCPUs (AMD EPYC).", "phonopy, phonon spectrum and thermal properties from given force constants (36 atoms): 16 s on 4 vCPUs (Intel Xeon).", "phonopy, phonon density of states from given force constants (36 atoms): 3 s on 4 vCPUs (Intel Xeon).", "phonopy, phonon dispersion from given force constants (36 atoms): 3 s on 4 vCPUs (Intel Xeon).", "Together these used 21 vCPU-hours."]}}